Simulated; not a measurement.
{"property": "how strain changes a hop's barrier", "host": "zinc-blende CdTe", "formula": "CdTe", "defect": "an interstitial Pt", "symbol": "Pt_i", "charges": [0], "method": "Plane-wave PAW DFT, as the runs below name it.", "no_result": "The saddle search stopped at step 8 on a point that it couldn't confirm as either a saddle or a minimum.", "run_times": ["r²SCAN relaxation and search for lower states of the perfect supercell, in the DFT code (256 atoms): 602 s on 32 vCPUs (AMD EPYC).", "r²SCAN relaxation and search for lower states, in the DFT code (257 atoms): 2,039 s on 32 vCPUs (AMD EPYC 9755).", "r²SCAN relaxations and searches for lower states under strain of the perfect supercell, in the DFT code, 5 runs (256 atoms): 1,583 to 6,688 s each on 32 vCPUs (AMD EPYC, AMD EPYC 9755, Intel Xeon).", "r²SCAN relaxations and searches for lower states under strain, in the DFT code, in which at least one calculation stopped for want of memory (257 atoms): 6,196 s on 32 vCPUs (AMD EPYC 9755).", "r²SCAN relaxations and searches for lower states under strain, in the DFT code (257 atoms): 7,088 s on 32 vCPUs (AMD EPYC).", "r²SCAN saddle search and search for lower states, in the DFT code, 2 runs: 4,129 to 4,189 s each on 32 vCPUs (AMD EPYC 9755, Intel Xeon 6975P-C)."]}